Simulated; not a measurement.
{"formula": "Ag2ZrSe2S", "space_group": "C2/m", "property": "elastic stiffness", "method": {"name": "r²SCAN, from the stresses under strains of about 1% with the atoms relaxed, at 0 K", "program": "dft", "known_error": "In our tests of r²SCAN on semiconductors and insulators without moments, the bulk modulus was typically 6% from the measured one (167 crystals), and the shear modulus 4%, mostly too high (57)."}, "notes": ["The constants are the independent ones, in Voigt's notation, with x along a and y in the plane of a and b.", "The remaining notes are on the crystal's structure and ground state.", "r²SCAN puts Cu's and Ag's filled d levels too high, so such a compound's gap is typically 0.6 to 1.1 eV too narrow, and can close."], "values": {"bulk_modulus_GPa": null, "shear_modulus_GPa": null, "young_modulus_GPa": null, "poisson_ratio": null, "elastically_stable": false, "elastic_constants_GPa": {"C11": 94.8, "C12": 39.3, "C13": 32.0, "C22": 81.5, "C23": 29.1, "C33": 50.5, "C44": 2.8, "C55": 26.1, "C66": 1.7, "C15": 12.5, "C25": 10.5, "C35": 15.4, "C46": 5.1}, "density_g_per_cm3": 5.85}, "structure": {"cell": {"a": 19.785, "b": 3.919, "c": 7.277, "beta": 89.63}, "sites": [["Ag", "4i", 0.0234, 0, 0.1815], ["Ag", "4i", 0.3015, 0, 0.5088], ["Zr", "4i", 0.3517, 0, 0.9334], ["Se", "4i", 0.2394, 0, 0.1969], ["Se", "4i", 0.4224, 0, 0.6347], ["S", "4i", 0.1034, 0, 0.879]], "relaxed_in": "r²SCAN", "starting_structure": "a calculated one from the Open Quantum Materials Database"}, "ground_state": {"method": "r²SCAN", "program": "dft", "energy_above_hull_meV_per_atom": 61, "magnetic_order": "none"}, "notes_on_the_results": {"notes": ["The crystal is mechanically unstable, and has no moduli: a strain in the proportions ε₄ = −0.9, ε₆ = 1 lowers its energy."]}, "run_times": {"this_property": ["r²SCAN relaxation in a fixed cell for the elastic constants, 9 runs (12 atoms, 225 k-points): from 22 s (5 steps) to 3.0 min (7 steps) on 16 vCPUs, summing to 9.5 min.", "r²SCAN single point for the elastic constants (12 atoms, 225 k-points): 18 s on 16 vCPUs (Intel Xeon).", "Together these used 2.6 vCPU-hours."]}}